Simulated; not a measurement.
{"series": "A molecule breaks one of a surface atom's bonds (the etchant: HCl; the proton's relay: none; the surface: Si₀.₅Ge₀.₅(100), with OH on each dimer's Si and H on its Ge, on alternate sides of the row; the site: 6; the atom's end groups: (OH); the atom's bonds to the solid: 3; the kind of bond: one to the solid)", "what_changes": "the bond", "about": "These values are gathered from the members' own records, and the series may have further members that aren't given here. A pair of members is compared in the methods that have both. The methods disagree on it if two put it in opposite orders, each by more than any stated margin, and it's otherwise too close to tell if one is within that margin. Signs are counted likewise. A percentage is null where the mean size is within the margin. Agreement between methods doesn't show that they're right.", "quantities": [{"quantity": "the adsorption energy, in eV", "methods_and_checks": ["Plane-wave PAW DFT on slabs in the DFT code, with no zero-point terms. A learned potential proposed the structures, r²SCAN+rVV10 converged them, and any other method is a single point on those. Where 17 saddles from the same search were set against experiments, mostly for small molecules on silicon and metals, r²SCAN+rVV10's energy from the gas was off by 0.38 eV on average (70% of their mean size), and too low in 16. Against seven measured activation energies of eliminations from silanes, halodisilanes and germanes in the gas, r²SCAN+rVV10 with zero-point terms was off by 0.18 eV on average (8%), and missed our mark on the changes between like reactions (0.28 eV off, or about 100% of their mean size). On those molecules ωB97M-V (7%) and CCSD(T) (5%) met our marks. The highest step of one atom's removal didn't predict the measured activation energies of eight whole etches of Si and SiO₂, and missed our mark. Three of those, all by halogens or their atoms, had a stage for which no path to a stable product was found, and the other five were off by 0.8 eV on average (about 80%). RPBE has no dispersion term, so can put a state that dispersion binds, as it does a large adsorbed molecule, far too high. The methods' agreement is therefore also counted without it."], "members": [{"member": "to *GeH (a dimer bond)", "note": "Its own record lists a doubt.", "r²SCAN+rVV10": -0.47, "HSE06-D3(BJ)": -0.5, "rev-vdW-DF2": -0.46, "RPBE": -0.14, "ωB97M-V": -0.42}, {"member": "to *Si (a back bond)", "note": "Its own record lists a doubt.", "r²SCAN+rVV10": -0.47, "HSE06-D3(BJ)": -0.5, "rev-vdW-DF2": -0.45, "RPBE": -0.14, "ωB97M-V": -0.42}], "agreement": {"margin": 0.03, "all methods but RPBE": {"on_each_member's_sign": {"agree": 2, "disagree": 0}, "on_each_pair's_order": {"agree": 0, "disagree": 0, "too_close_to_tell": 1}}, "all methods": {"on_each_member's_sign": {"agree": 2, "disagree": 0}, "on_each_pair's_order": {"agree": 0, "disagree": 0, "too_close_to_tell": 1}}, "HSE06-D3(BJ) against r²SCAN+rVV10": {"on_each_member's_sign": {"agree": 2, "disagree": 0}, "on_each_pair's_order": {"agree": 0, "disagree": 0, "too_close_to_tell": 1}, "mean_difference": -0.03, "mean_absolute_difference_as_percent_of_the_mean_size": 6.4, "mean_absolute_difference_in_changes_between_members_as_percent_of_their_mean_size": null}, "rev-vdW-DF2 against r²SCAN+rVV10": {"on_each_member's_sign": {"agree": 2, "disagree": 0}, "on_each_pair's_order": {"agree": 0, "disagree": 0, "too_close_to_tell": 1}, "mean_difference": 0.015, "mean_absolute_difference_as_percent_of_the_mean_size": 3.2, "mean_absolute_difference_in_changes_between_members_as_percent_of_their_mean_size": null}, "ωB97M-V against r²SCAN+rVV10": {"on_each_member's_sign": {"agree": 2, "disagree": 0}, "on_each_pair's_order": {"agree": 0, "disagree": 0, "too_close_to_tell": 1}, "mean_difference": 0.05, "mean_absolute_difference_as_percent_of_the_mean_size": 10.6, "mean_absolute_difference_in_changes_between_members_as_percent_of_their_mean_size": null}, "RPBE against r²SCAN+rVV10": {"on_each_member's_sign": {"agree": 2, "disagree": 0}, "on_each_pair's_order": {"agree": 0, "disagree": 0, "too_close_to_tell": 1}, "mean_difference": 0.33, "mean_absolute_difference_as_percent_of_the_mean_size": 70.2, "mean_absolute_difference_in_changes_between_members_as_percent_of_their_mean_size": null}}}, {"quantity": "the reaction energy, in eV", "methods_and_checks": ["Plane-wave PAW DFT on slabs in the DFT code, with no zero-point terms. A learned potential proposed the structures, r²SCAN+rVV10 converged them, and any other method is a single point on those. Where 17 saddles from the same search were set against experiments, mostly for small molecules on silicon and metals, r²SCAN+rVV10's energy from the gas was off by 0.38 eV on average (70% of their mean size), and too low in 16. Against seven measured activation energies of eliminations from silanes, halodisilanes and germanes in the gas, r²SCAN+rVV10 with zero-point terms was off by 0.18 eV on average (8%), and missed our mark on the changes between like reactions (0.28 eV off, or about 100% of their mean size). On those molecules ωB97M-V (7%) and CCSD(T) (5%) met our marks. The highest step of one atom's removal didn't predict the measured activation energies of eight whole etches of Si and SiO₂, and missed our mark. Three of those, all by halogens or their atoms, had a stage for which no path to a stable product was found, and the other five were off by 0.8 eV on average (about 80%). RPBE has no dispersion term, so can put a state that dispersion binds, as it does a large adsorbed molecule, far too high. The methods' agreement is therefore also counted without it."], "members": [{"member": "to *GeH (a dimer bond)", "note": "Its own record lists a doubt.", "r²SCAN+rVV10": -1.12, "HSE06-D3(BJ)": -1.08, "rev-vdW-DF2": -0.99, "RPBE": -0.36, "ωB97M-V": -1.22}, {"member": "to *Si (a back bond)", "note": "Its own record lists a doubt. It's to the lowest product found, which is at another bond or site than the path. The path's own is -0.34 eV in r²SCAN+rVV10.", "r²SCAN+rVV10": -0.67, "HSE06-D3(BJ)": -0.59, "rev-vdW-DF2": -0.6, "RPBE": -0.07, "ωB97M-V": -0.75}], "agreement": {"margin": 0.03, "all methods but RPBE": {"on_each_member's_sign": {"agree": 2, "disagree": 0}, "on_each_pair's_order": {"agree": 1, "disagree": 0}}, "all methods": {"on_each_member's_sign": {"agree": 2, "disagree": 0}, "on_each_pair's_order": {"agree": 1, "disagree": 0}}, "HSE06-D3(BJ) against r²SCAN+rVV10": {"on_each_member's_sign": {"agree": 2, "disagree": 0}, "on_each_pair's_order": {"agree": 1, "disagree": 0}, "mean_difference": 0.06, "mean_absolute_difference_as_percent_of_the_mean_size": 6.7, "mean_absolute_difference_in_changes_between_members_as_percent_of_their_mean_size": 8.9}, "rev-vdW-DF2 against r²SCAN+rVV10": {"on_each_member's_sign": {"agree": 2, "disagree": 0}, "on_each_pair's_order": {"agree": 1, "disagree": 0}, "mean_difference": 0.1, "mean_absolute_difference_as_percent_of_the_mean_size": 11.2, "mean_absolute_difference_in_changes_between_members_as_percent_of_their_mean_size": 13.3}, "ωB97M-V against r²SCAN+rVV10": {"on_each_member's_sign": {"agree": 2, "disagree": 0}, "on_each_pair's_order": {"agree": 1, "disagree": 0}, "mean_difference": -0.09, "mean_absolute_difference_as_percent_of_the_mean_size": 10.1, "mean_absolute_difference_in_changes_between_members_as_percent_of_their_mean_size": 4.4}, "RPBE against r²SCAN+rVV10": {"on_each_member's_sign": {"agree": 2, "disagree": 0}, "on_each_pair's_order": {"agree": 1, "disagree": 0}, "mean_difference": 0.68, "mean_absolute_difference_as_percent_of_the_mean_size": 76.0, "mean_absolute_difference_in_changes_between_members_as_percent_of_their_mean_size": 35.6}}}]}